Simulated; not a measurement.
{"formula": "Hf2Pd4Au3", "space_group": "C2/m", "property": "electric field gradients and quadrupole couplings", "method": {"name": "r²SCAN", "program": "our DFT code", "known_error": "These runs use's own PAW data, which differ from the ground state's."}, "notes": ["The gradients are for atoms at rest. Vzz is the tensor's principal value of largest size. A coupling is the size of eQVzz/h, for the isotope's tabulated quadrupole moment Q (Stone, IAEA, INDC(NDS)-0833, 2021). A site's number counts its element's sites in the structure's order.", "Spin–orbit coupling is left out, which can move the gradients at and beside Hf and Au. In our tests it moved some heavy elements' by next to nothing, and Bi's in Bi₂Se₃ by over half."], "caution": "Some of these results are doubtful; see the notes after them.", "values": {"sites": {"Hf": {"Vzz_1e21_V_per_m2": 4.5, "asymmetry": 0.07, "isotope": "177Hf", "quadrupole_coupling_size_MHz": 367, "highest_NQR_line_MHz": 78.6}, "Pd1": {"Vzz_1e21_V_per_m2": 3.7, "asymmetry": 0.86, "isotope": "105Pd", "quadrupole_coupling_size_MHz": 59.1, "highest_NQR_line_MHz": 16.0}, "Pd2": {"Vzz_1e21_V_per_m2": 3.94, "asymmetry": 0.14, "isotope": "105Pd", "quadrupole_coupling_size_MHz": 62.9, "highest_NQR_line_MHz": 18.8}, "Au1": {"Vzz_1e21_V_per_m2": -23.6, "asymmetry": 0.19, "Vzz_axis": "at 43° to its shortest bond (to Pd)", "isotope": "197Au", "quadrupole_coupling_size_MHz": 312, "highest_NQR_line_MHz": 157}, "Au2": {"Vzz_1e21_V_per_m2": -8.96, "asymmetry": 0.2, "Vzz_axis": "along a", "isotope": "197Au", "quadrupole_coupling_size_MHz": 119, "highest_NQR_line_MHz": 59.7}}}, "structure": {"cell": {"a": 9.009, "b": 4.031, "c": 8.632, "beta": 107.39}, "sites": [["Hf", "4i", 0.3304, 0, 0.7776], ["Pd", "4i", 0.0017, 0, 0.3255], ["Pd", "4i", 0.3333, 0, 0.1076], ["Au", "2a", 0, 0, 0], ["Au", "4i", 0.3349, 0, 0.4423]], "relaxed_in": "r²SCAN", "starting_structure": "a calculated one from the Alexandria database"}, "ground_state": {"method": "r²SCAN", "program": "our DFT code", "energy_above_hull_meV_per_atom": 9, "magnetic_order": "none"}, "notes_on_the_results": {"notes": ["By Löwdin's projections in our DFT code, Au1's d orbitals hold 9.59 electrons, and dxy + dx²−y² − (dxz + dyz)/2 − dz² is −0.06, with z along the axis of Vzz; Au2's d orbitals hold 9.61 electrons, and dxy + dx²−y² − (dxz + dyz)/2 − dz² is −0.03, with z along the axis of Vzz. These counts move charge from anions to cations, so they compare only between sites with like neighbours, and to about 0.03 electron. A positive imbalance makes Vzz more positive, but uneven p orbitals, which aren't counted, often outweigh it.", "The gradient at Pd1 and Pd2 is what is left of large parts that cancel. In our repeats of gradients over 0.3 × 10²¹ V/m² that passed our other checks, our DFT code's and VASP's sizes differed by over a quarter at 3 of 36 sites of Pd.", "The gradient at Au1 and Au2 is less sure than the known error says. Those of linear gold(I) were 11 to 38% too small, and those of square-planar gold(III) up to 1.9 mm/s off, most of all where the measured one is near zero.", "At Hf, Pd1 and Pd2, a coarser mesh of k-points may change the gradient by up to a quarter, or by 0.04 × 10²¹ V/m² where it is small.", "Where the asymmetry is near 1, Vzz's sign and axis say little."]}, "run_times": {"this_property": ["Our DFT code, r²SCAN single point with electric field gradients (9 atoms, 2,800 k-points): 1.7 min on 16 vCPUs (Intel Xeon).", "Our DFT code, r²SCAN single point with electric field gradients on a coarser k-mesh as a check (9 atoms, 1,296 k-points): 35 s on 16 vCPUs (Intel Xeon).", "Our DFT code, r²SCAN single point (9 atoms, 576 k-points): 19 s on 16 vCPUs (AMD EPYC).", "Together these used 42 vCPU-minutes."]}}